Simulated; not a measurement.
{"formula": "WS2", "space_group": "R3m", "property": "orbital make-up of the electronic states", "method": {"name": "r²SCAN+rVV10, with Löwdin's projections of the states", "program": "our DFT code", "known_error": "In our tests on 61 crystals, our DFT code and VASP agreed within 0.05 eV on a centre and 1 point on a share nine times in ten, but another choice of orbitals often changes a share by 10 to 60% of itself, and typically moves a centre by 0.1 eV, or by 0.3 for an early metal's d and 0.7 for a metal's p."}, "notes": ["Our DFT code projects the states on free atoms' orbitals, made orthogonal by Löwdin's method, and our own script averages over energy, so counts and shares are approximate.", "A shell's centre is the mean energy of the middle 80% of its filled states, over all its element's atoms, and its marks are the means around their 10% and 90% points. Its count includes its share of the bonds, so a formally empty shell has one too.", "Energies are from the valence-band top, and states are counted down to −17 eV. A shell may have gaps between its marks, so its centre is a mean and needn't be a level. Weight in a distant band can pull a mark far out, and the centre too.", "The shares of the highest filled and the lowest empty state are means over any states that are degenerate with them. Those within 0.3 eV can differ, since a flatter band nearby can outweigh that state.", "The rest of the states lies in shells that aren't named, such as most elements' outer s, or in no orbital, as between the atoms. Most metals' empty p shells aren't projected on, so their neighbours' counts and shares take in part of that weight.", "These states are calculated without spin–orbit coupling, which would split W 5d.", "The remaining notes are on the crystal's structure and ground state.", "The gap in r²SCAN+rVV10 is typically 20 to 30% too narrow, by our tests.", "With spin–orbit coupling a gap in r²SCAN+rVV10 is usually too narrow, so it needn't be nearer the real one than the gap without."], "values": {"filled_shells": {"W 5d": {"electrons_per_atom": 4.9, "centre_eV": -4.01, "lower_mark_eV": null, "upper_mark_eV": -1.3}, "S 3p": {"electrons_per_atom": 4.3, "centre_eV": -4.27, "lower_mark_eV": -6.8, "upper_mark_eV": -2.1}}, "shares_within_0.3_eV_of_the_valence_band_top_percent": {"W 5d": 60, "S 3p": 33, "the rest": 7}, "shares_within_0.3_eV_of_the_conduction_band_bottom_percent": {"W 5d": 60, "S 3p": 30, "the rest": 9}, "shares_of_the_highest_filled_state_percent": {"W 5d": 60, "S 3p": 32, "the rest": 7}, "shares_of_the_lowest_empty_state_percent": {"W 5d": 53, "S 3p": 38, "the rest": 9}}, "structure": {"cell": {"a": 3.172, "c": 18.713}, "sites": [["W", "3a", 0, 0, 0], ["S", "3a", 0, 0, 0.2499], ["S", "3a", 0, 0, 0.4168]], "relaxed_in": "r²SCAN+rVV10", "starting_structure": "a measured one from the Crystallography Open Database"}, "ground_state": {"method": "r²SCAN+rVV10", "program": "our DFT code", "energy_above_hull_meV_per_atom": 0, "magnetic_order": "none"}, "notes_on_the_results": {"notes": ["Part of W 5d lies far down, among the s bands, which pull its lower mark down to −9.7 eV, so that isn't given as a value."]}, "run_times": {"this_property": ["Our DFT code, r²SCAN+rVV10 single point with density of states (3 atoms, 9×9×9 k-mesh, 20×20×20 k-mesh for the density of states): 31 s on 4 vCPUs (AMD EPYC)."]}}